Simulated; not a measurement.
{"formula": "RbAuBr3", "space_group": "C2/m", "property": "dielectric response", "method": {"name": "r²SCAN perturbation theory for the field, and r²SCAN+rVV10 finite displacements for the vibrations, at 0 K", "program": "dft", "known_error": "In our tests against measurements, in r²SCAN, electronic permittivities over 5, in transition metals' compounds, were typically 16% too high (12 crystals), and static ones under 20 in those compounds were 13% off (10, mostly measured at room temperature)."}, "notes": ["In our tests on crystals that have gaps under 1.5 eV and no Pb or Bi, the electronic permittivity was up to 40% off.", "The indices and the reflectance, at normal incidence, hold well below the gap and above the vibrations, and the polarisability is by Clausius and Mossotti's relation. A single permittivity is a mean over directions, and the single index and the reflectance follow from the mean electronic permittivity. The principal indices are listed lowest first, and the birefringence is their spread.", "Tensors have x along a and y in the plane of a and b, and a Born tensor is that of the atom at its site's listed position, with a row for each direction of the field. An element's sites are numbered in the structure's order.", "The listed frequencies are harmonic, at Γ and transverse, with each degenerate set given once. Stability away from Γ wasn't calculated.", "The values leave out spin–orbit coupling."], "caution": "Some of these results are doubtful; see the notes after them.", "values": {"static_permittivity": 14.8, "electronic_permittivity": 9.9, "ionic_permittivity": 4.89, "refractive_index": 3.15, "principal_refractive_indices": [1.957, 3.281, 3.886], "birefringence": 1.929, "reflectance_below_the_gap": 0.268, "electronic_polarisability_Å3_per_formula_unit": 28.9, "static_permittivity_tensor": [[10.6, 0, -6.3], [0, 17.1, 0], [-6.3, 0, 16.6]], "electronic_permittivity_tensor": [[6.8, 0, -4.96], [0, 10.8, 0], [-4.96, 0, 12.1]], "born_charges_e": [{"site": "Rb", "mean": 1.28, "tensor": [[1.35, 0, 0], [0, 1.34, 0], [-0.06, 0, 1.14]]}, {"site": "Au1", "mean": -0.54, "tensor": [[1.59, 0, 1.93], [0, -1.21, 0], [0.58, 0, -2.01]]}, {"site": "Au2", "mean": 1.83, "tensor": [[1.84, 0, -0.16], [0, 2.71, 0], [-1.75, 0, 0.94]]}, {"site": "Br1", "mean": -1.16, "tensor": [[-1.49, 0, 0.02], [0, -0.93, 0], [-0.23, 0, -1.06]]}, {"site": "Br2", "mean": -0.38, "tensor": [[-0.79, 0.35, -0.45], [0.83, -0.58, 0.26], [0.43, -0.53, 0.23]]}], "infrared_active_frequencies_cm-1": [45, 46, 54, 57, 59, 63, 65, 75, 89, 91, 106, 114, 226, 229, 237], "permittivity_that_each_adds": [1.59, 0.76, 0.0, 0.55, 0.72, 0.31, 0.08, 0.12, 0.37, 0.17, 0.05, 0.02, 0.05, 0.04, 0.06], "other_optical_frequencies_cm-1": [32, 38, 42, 45, 49, 52, 67, 82, 104, 147, 170, 202], "highest_polar_longitudinal_frequency_cm-1": 243}, "structure": {"cell": {"a": 12.755, "b": 7.342, "c": 8.022, "beta": 120.34}, "sites": [["Rb", "4i", 0.2346, 0, 0.7326], ["Au", "2a", 0, 0, 0], ["Au", "2d", 0, 0.5, 0.5], ["Br", "4i", 0.221, 0, 0.1534], ["Br", "8j", 0.0308, 0.2618, 0.3083]], "relaxed_in": "r²SCAN+rVV10", "starting_structure": "a calculated one from the Materials Project"}, "ground_state": {"method": "r²SCAN+rVV10", "program": "dft", "energy_above_hull_meV_per_atom": 0, "magnetic_order": "none"}, "notes_on_the_results": {"notes": ["The least direct gap is only 0.51 eV in r²SCAN+rVV10, whose gaps are usually too narrow, so the electronic permittivity and the figures that grow with it may be too large. In our tests r²SCAN's ε∞ was 7% above measurement in GaAs, but 29% in Cu₂O, whose band edge has d states.", "Of the 4.89 that the ions add to the mean permittivity, 1.59 comes from the vibration at 45 cm⁻¹ (kinetic energy 54% Rb, 34% Au and 11% Br), 0.76 from that at 46 cm⁻¹ (66% Rb, 20% Au and 14% Br) and 0.72 from that at 59 cm⁻¹ (53% Au and 42% Br). The polar vibrations' mean frequency, weighted by what each adds and taken over inverse squares, is 54 cm⁻¹.", "The lowest optical vibration's kinetic energy is 98% Br, and the highest one's 60% Br and 40% Au.", "The structure's symmetry forbids piezoelectricity.", "The remaining notes are on the crystal's structure and ground state.", "In r²SCAN+rVV10, a gap as narrow as this crystal's is often half the real one, or less."]}, "run_times": {"this_property": ["r²SCAN+rVV10 finite-difference Γ-point phonons with their ground state (10 atoms, 120 k-points): 2.3 min on 16 vCPUs (Intel Xeon).", "r²SCAN DFPT permittivity and Born charges with their ground state (10 atoms, 120 k-points, 972-point k-mesh for the density and further k-points of its own for the field's response): 6.1 min on 16 vCPUs (Intel Xeon).", "Together these used 2.2 vCPU-hours."]}}